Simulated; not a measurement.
{"formula": "K3(SeO4)F", "space_group": "I4/mcm", "property": "elastic stiffness", "method": {"name": "r²SCAN, from the stresses under strains of about 1% with the atoms relaxed, at 0 K", "program": "dft", "known_error": "In our tests of r²SCAN on semiconductors and insulators without moments, the bulk modulus was typically 6% from the measured one (167 crystals), and the shear modulus 4%, mostly too high (57)."}, "notes": ["The constants are the independent ones, in Voigt's notation, with x along a and y in the plane of a and b.", "The first three moduli are a polycrystal's, as Hill's means of Reuss's and Voigt's bounds, and they give the sound speeds and the Debye temperature. The hydrostatic bulk modulus is a single crystal's, in the limit of zero pressure. The minimum conductivity is Cahill's estimate of what vibrations alone would carry in the same solid fully disordered, at high temperature, and isn't the crystal's.", "An elastically stable crystal can still have unstable vibrations.", "The remaining notes are on the crystal's structure and ground state.", "The gap in r²SCAN is typically 20 to 30% too narrow, by our tests."], "values": {"bulk_modulus_GPa": 32.2, "shear_modulus_GPa": 19.2, "young_modulus_GPa": 48.1, "poisson_ratio": 0.25, "elastically_stable": true, "elastic_constants_GPa": {"C11": 50.4, "C12": 17.2, "C13": 24.8, "C33": 58.3, "C44": 25.1, "C66": 17.9}, "density_g_per_cm3": 3.06, "hydrostatic_bulk_modulus_GPa": 31.9, "bulk_modulus_bounds_GPa": [31.9, 32.5], "shear_modulus_bounds_GPa": [18.7, 19.8], "universal_anisotropy_index": 0.32, "bulk_over_shear_modulus": 1.68, "young_moduli_along_x_y_z_GPa": [38.7, 38.7, 40.1], "linear_compressibilities_along_x_y_z_per_TPa": [12.4, 12.4, 6.64], "longitudinal_sound_speed_km_per_s": 4.35, "transverse_sound_speed_km_per_s": 2.51, "mean_sound_speed_km_per_s": 2.78, "debye_temperature_K": 323, "minimum_lattice_thermal_conductivity_W_per_m_K": 0.79}, "structure": {"cell": {"a": 7.282, "c": 11.429}, "sites": [["K", "4a", 0, 0, 0.25], ["K", "8h", 0.1875, 0.6875, 0], ["Se", "4b", 0, 0.5, 0.25], ["O", "16l", 0.1286, 0.6286, 0.3356], ["F", "4c", 0, 0, 0]], "relaxed_in": "r²SCAN", "starting_structure": "a calculated one from the Materials Project"}, "ground_state": {"method": "r²SCAN", "program": "dft", "energy_above_hull_meV_per_atom": 0, "magnetic_order": "none"}, "run_times": {"this_property": ["r²SCAN relaxation in a fixed cell for the elastic constants, 5 runs (18 atoms, 75 k-points): from 6 s (1 step) to 19 s (5 steps) on 16 vCPUs (AMD EPYC), summing to 66 s."]}}